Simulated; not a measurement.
{"formula": "Cu2BeSnS4", "space_group": "I-42m", "property": "point defect", "of": {"defect": "interstitial H"}, "method": {"name": "HSE06 supercell at one k-point, with the atoms held where r²SCAN left them after a search in PBEsol, and corrected for its size", "program": "VASP 6.6.1, with our DFT code for the band gap and the permittivities, and pydefect 0.10.1 for the correction"}, "notes": ["Only its likeliest places were calculated, so a lower one may have been missed. Only the nearest neighbours are listed, so longer bonds may be left out.", "The remaining notes are on the crystal's structure and ground state.", "r²SCAN puts Cu's and Ag's filled d levels too high, so such a compound's gap is typically 0.6 to 1.1 eV too narrow, and can close."], "caution": "Some of these results are doubtful; see the notes after them.", "structure": {"cell": {"a": 5.23, "c": 10.712}, "sites": [["Cu", "4d", 0, 0.5, 0.25], ["Be", "2a", 0, 0, 0], ["Sn", "2b", 0, 0, 0.5], ["S", "8i", 0.2243, 0.2243, 0.1255]], "relaxed_in": "r²SCAN", "starting_structure": "a calculated one, made by putting other elements into a structure from the Materials Project or the Crystallography Open Database and relaxing it with the learned potential PET-OMat"}, "values": {"host_band_gap_eV": 1.16}, "ground_state": {"method": "r²SCAN", "program": "our DFT code", "energy_above_hull_meV_per_atom": 26, "magnetic_order": "none"}, "notes_on_the_results": {"notes": ["Charges from +1 to −1 were calculated, in a supercell of 48 atoms whose images lie 9.9 Å apart. There, at one mean-value k-point, away from Γ, VASP relaxed eleven defect structures with PBEsol, and then, with r²SCAN, the best at each charge that the defect held. A relaxation stops, often at its first step in the second functional, once it is predicted to gain under 4 meV more in the first or 8 meV in the second, and that gain is counted. One that runs out of steps may have up to 50 meV left. The size correction (after Kumagai and Oba) uses a static permittivity of 9.6 to 10.8 by axis, from our DFT code's perturbation theory with r²SCAN. That functional gives this crystal a direct gap of only 0.34 eV, so the permittivity is a rough one, from a coarse k-mesh that avoids the points of high symmetry.", "VASP then ran HSE06 on two of the defect's structures and on the perfect cell, with the atoms held. Those are the states that were stable in r²SCAN or might become so, and the hybrid hasn't tested any other charge. The valence-band top is the perfect cell's highest level, moved by r²SCAN's step from its k-point to the true top, and the gap of 1.2 eV is HSE06's by our DFT code. These values leave out spin–orbit coupling, which hardly changes the ground state's gap.", "As the Fermi level rises through the gap, the defect's charge seems to go from +1 to −1. (+1/−1) isn't settled: at a charge of 0, not every starting structure settled in the search for a distortion that traps its electron. Whatever that state's energy, the charges +1 and −1 cross 0.87 eV above the valence-band top and 0.28 eV below the conduction-band bottom, so the donor level is at least that deep. The charge of −1 may not be stable at all, since the state at a charge of 0 may lie lower.", "Counting from the valence-band top, the study from r²SCAN's energies, in the same gap, has (+1/−1) unsettled at 0.90 eV.", "At a charge of +1, it has 1 S at 1.39 Å, and one Cu atom has moved 0.7 Å away from it. At a charge of −1, it has 1 S at 1.35 Å.", "Not every starting structure settled in the search for a distortion that traps an electron at a charge of +1, so a lower state at a charge of 0 may have been missed."], "on_the_method": {"known_error": "This sort of defect wasn't checked systematically, but donors' levels deeper than 0.1 eV were 0.3 eV from measured ones on average, and anion vacancies' 0.5 eV."}}, "run_times": {"this_property": ["Our DFT code, HSE06 single point with band energies (8 atoms, 5×5×5 k-mesh, bands at 1 k-point): 39 s on 16 vCPUs (AMD EPYC).", "Our DFT code, r²SCAN single point with band energies (8 atoms, 147 k-points, bands at 4 k-points): 9 s on 4 vCPUs (AMD EPYC).", "Our DFT code, r²SCAN DFPT permittivity and Born charges with their ground state (8 atoms, 75 k-points): 4.8 min on 4 vCPUs (AMD EPYC).", "Our DFT code, r²SCAN DFPT Γ-point phonons with their ground state (8 atoms, 75 k-points): 15 min on 4 vCPUs (AMD EPYC).", "pydefect, finite-size charge corrections, 13 runs: 1 to 3 s each on 4 vCPUs (AMD EPYC), summing to 26 s.", "Its runs, timed or not, include those on the perfect crystal, and the semilocal search for the defect's structures."]}}